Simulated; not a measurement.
{"formula": "AuSbSe", "space_group": "C2/c", "property": "refractive index and optical absorption", "method": {"name": "r²SCAN+rVV10 by independent particles, moved to HSE06's gap, without excitons, local fields, phonons or spin–orbit coupling", "program": "dft", "known_error": "In our tests on 54 crystals with direct gaps over 1.2 eV, it missed the refractive index measured below the gap by 3% on average, while Abbe numbers were about a quarter too high, and absorption near the edge was often only half the measured."}, "notes": ["Local fields, which are strong in a molecule or a molecular ion, would lower the index most along its bonds, and can halve the birefringence. If p, d or f levels of Au and Sb form a band edge, spin–orbit coupling mixes them, which can shrink the spread between polarisations.", "Coordinates of k are in the reciprocal axes of the conventional cell.", "The remaining notes are on the crystal's structure and ground state.", "Without spin–orbit coupling, a narrow gap in r²SCAN+rVV10 of a compound of Sb, Te, Hg or Tl can be too wide as well as too narrow."], "caution": "The crystal's structure or ground state is in some doubt; see the notes after the results.", "structure": {"cell": {"a": 11.485, "b": 4.456, "c": 11.889, "beta": 104.67}, "sites": [["Au", "8f", 0.1322, 0.2176, 0.1316], ["Sb", "8f", 0.0358, 0.2174, 0.9016], ["Se", "8f", 0.2008, 0.1337, 0.3546]], "relaxed_in": "r²SCAN+rVV10", "starting_structure": "a guess, made by putting other elements into another crystal's structure, and relaxing or resizing it with learned potentials"}, "values": {"refractive_index_at_long_wavelengths": 4.98, "electronic_permittivity": 24.8, "refractive_index_at_589_nm": 4.42, "refractive_index_at_589_nm_by_polarisation": {"perpendicular to the ab plane": 4.49, "along a": 4.38, "along b": 4.49}, "birefringence_at_long_wavelengths": 0.725, "birefringence_at_589_nm": 0.105, "abbe_number": null, "onset_of_direct_absorption_at_1_per_μm_eV": 0.82, "onset_above_band_gap_eV": 0.41, "onset_of_direct_absorption_at_10_per_μm_eV": 1.06, "direct_absorption_at_589_nm_per_μm": 70, "efficiency_of_an_ideal_solar_cell_0.5_μm_thick_by_direct_absorption_percent": 7.8}, "ground_state": {"method": "r²SCAN+rVV10", "program": "dft", "energy_above_hull_meV_per_atom": 1, "magnetic_order": "none"}, "notes_on_the_results": {"notes": ["Every transition is moved up by 0.23 eV, which makes the least direct gap 0.81 eV, as in HSE06. The band gap in HSE06 is 0.41 eV, and without phonons nothing is absorbed between the two.", "The transition across r²SCAN+rVV10's least direct gap, at a point near k = (0.19, 0, −0.12), is allowed: its Kane energy 2|p|²/m is 1.08 eV, as a mean over polarisations.", "Some polarisation reaches 1 per μm at 0.81 eV, and at 0.94 eV all of them do, a spread of 0.13 eV. The first polarisation lies at 4° from c and the last at 5° from a, 75° apart.", "Up to 8 eV, the mean ε₂, smoothed, has a peak of 31 at 1.9 eV.", "Light of 589 nm lies above the direct gap, so the index there is the real part of a complex one, which we haven't tested and which can change fast with the wavelength. The mean index doesn't rise from 656 nm to 486, where it is 5.09 and 3.63, so it has no Abbe number.", "Sunlight (AM1.5G) offers 66.9 mA/cm² above the band gap of 0.41 eV, of which a film 500 nm thick on a mirror, with no reflection at its front, absorbs 53.3 by direct transitions. With only the radiative loss of a perfect absorber with that gap, a film's efficiency would be 7.8%.", "The onsets share the error of HSE06's gap. In our tests on 27 semiconductors to which it gave under 1 eV, HSE06 missed the measured gap by 0.2 eV on average.", "The remaining notes are on the crystal's structure and ground state.", "Learned potentials relaxed some other structures of this formula and put them higher, and DFT didn't calculate them, so one may still be lower."]}, "run_times": {"this_property": ["HSE06 single point with band energies, 3 runs (12 atoms, 60 k-points): from 54 s (bands at 10 k-points) to 70 s (bands at 9 k-points) on 16 vCPUs (AMD EPYC), summing to 3.0 min.", "r²SCAN+rVV10 single point with independent-particle optics, 2 runs (12 atoms, 120 k-points): 21 s (1 k-point for the optics, 19 empty bands) and 11 min (55 empty bands) on 16 vCPUs (AMD EPYC).", "Together these used 4.0 vCPU-hours."]}}